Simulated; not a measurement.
{"formula": "HgSc2S4", "space_group": "Fd-3m", "property": "band gap", "method": {"name": "HSE06, without phonons or spin–orbit coupling, but for the values that name the coupling", "program": "dft", "known_error": "In our tests on 150 semiconductors to which it gave 1 to 4 eV, HSE06 missed the measured gap by 0.3 eV on average, and was up to about 1 eV too narrow in ionic ones."}, "notes": ["The change that spin–orbit coupling makes to the gap is from HSE06 made self-consistent with it."], "values": {"band_gap_eV": 1.13, "gap_type": "direct", "valence_top_at": "Γ", "conduction_bottom_at": "Γ", "least_direct_gap_eV": 1.13, "band_gap_with_spin_orbit_eV": 1.1, "least_direct_gap_with_spin_orbit_eV": 1.1}, "structure": {"origin_choice": 2, "cell": {"a": 10.793}, "sites": [["Hg", "8a", 0.125, 0.125, 0.125], ["Sc", "16d", 0.5, 0.5, 0.5], ["S", "32e", 0.2609, 0.2609, 0.2609]], "relaxed_in": "r²SCAN", "starting_structure": "a calculated one, made by putting other elements into a structure from the Materials Project or the Crystallography Open Database and relaxing it with the learned potential PET-OMat"}, "ground_state": {"method": "r²SCAN", "program": "dft", "energy_above_hull_meV_per_atom": 0, "band_gap_eV": 0.54, "band_gap_with_spin_orbit_eV": 0.52, "magnetic_order": "none"}, "run_times": {"this_property": ["HSE06 single point, 2 runs (14 atoms): 6 s (16 k-points) and 15 s (4×4×4 k-mesh) on 16 vCPUs.", "HSE06+SOC single point (14 atoms, 16 k-points): 27 s on 16 vCPUs (Intel Xeon).", "Together these used 13 vCPU-minutes."]}}